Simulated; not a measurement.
{"formula": "Ho5Ni2In4", "space_group": "Pbam", "property": "electric field gradients and quadrupole couplings", "method": {"name": "r²SCAN", "program": "our DFT code", "known_error": "In our tests on 74 crystals, 83 quadrupole couplings of various elements lay typically 10% from the measured ones, and within 25% four times in five, though small ones can be far off."}, "notes": ["The gradients are for atoms at rest. Vzz is the tensor's principal value of largest size. A coupling is the size of eQVzz/h, for the isotope's tabulated quadrupole moment Q (Stone, IAEA, INDC(NDS)-0833, 2021). A site's number counts its element's sites in the structure's order.", "Spin–orbit coupling is left out, which can move the gradients at and beside In. In our tests it moved some heavy elements' by next to nothing, and Bi's in Bi₂Se₃ by over half.", "The gradient at Ni is less sure than the known error says. In our repeats of gradients over 0.3 × 10²¹ V/m² that passed our other checks, our DFT code's and VASP's sizes differed by over a quarter at 17 of 48 sites of Ni and 12 of 44 of Ir, against 4% of all others.", "In our tests on five metals of lanthanides with 4f in the core, each relaxed in both codes, our DFT code's and VASP's gradients at atoms other than the lanthanide and Pt differed by up to a quarter, and small ones and their asymmetries by more.", "Any hyperfine field from the 4f moments of Ho is left out.", "The remaining notes are on the crystal's structure and ground state.", "Ho is calculated as trivalent, with its 4f electrons held in the core, so their moment and levels are left out. Its PAW file is pslibrary's, regenerated with an added f projector that was set by agreement with VASP."], "caution": "Some of these results are doubtful; see the notes after them.", "values": {"sites": {"Ho1": {"Vzz_1e21_V_per_m2": null}, "Ho2": {"Vzz_1e21_V_per_m2": null}, "Ho3": {"Vzz_1e21_V_per_m2": null}, "Ni": {"Vzz_1e21_V_per_m2": 5.56, "asymmetry": 0.38, "isotope": "61Ni", "quadrupole_coupling_size_MHz": 21.8, "highest_NQR_line_MHz": 11.1}, "In1": {"Vzz_1e21_V_per_m2": -10.2, "asymmetry": 0.41, "Vzz_axis": "towards a neighbouring Ni", "isotope": "115In", "quadrupole_coupling_size_MHz": 191, "highest_NQR_line_MHz": 31.4}, "In2": {"Vzz_1e21_V_per_m2": -9.83, "asymmetry": 0.35, "Vzz_axis": "towards a neighbouring Ni", "isotope": "115In", "quadrupole_coupling_size_MHz": 183, "highest_NQR_line_MHz": 30.3}}}, "structure": {"cell": {"a": 7.885, "b": 17.77, "c": 3.569}, "sites": [["Ho", "2a", 0, 0, 0], ["Ho", "4g", 0.116, 0.4124, 0], ["Ho", "4g", 0.2463, 0.222, 0], ["Ni", "4h", 0.0256, 0.3045, 0.5], ["In", "4h", 0.0719, 0.8479, 0.5], ["In", "4h", 0.2069, 0.5701, 0.5]], "relaxed_in": "r²SCAN", "starting_structure": "a calculated one from the Materials Project"}, "ground_state": {"method": "r²SCAN", "program": "our DFT code", "energy_above_hull_meV_per_atom": 1, "magnetic_order_without_4f_moments": "none"}, "notes_on_the_results": {"notes": ["In 10²¹ V/m², Vzz comes out as +5.54 (asymmetry 0.71) at Ho1, +3.25 (asymmetry 0.69) at Ho2 and +11.6 (asymmetry 0.34) at Ho3. That isn't given as a value, since the 4f electrons are frozen as a round shell, which leaves out their own gradient.", "By Löwdin's projections, In1's p orbital along the axis of Vzz holds 0.92 electrons, and the two across it 0.76 each on average; In2's p orbital along the axis of Vzz holds 0.91 electrons, and the two across it 0.76 each on average. These counts move charge from anions to cations, so they compare only between sites with like neighbours, and to about 0.03 electron. In our tests an imbalance of under 0.2 electron followed the gradient poorly.", "At Ni, a coarser mesh of k-points may change the gradient by up to a quarter, or by 0.04 × 10²¹ V/m² where it is small."]}, "run_times": {"this_property": ["Our DFT code, r²SCAN single point with electric field gradients, 2 runs (22 atoms): 34 s (200 k-points) and 56 s (378 k-points) on 16 vCPUs (AMD EPYC).", "Our DFT code, r²SCAN single point (22 atoms, 200 k-points): 49 s on 16 vCPUs (AMD EPYC).", "Together these used 37 vCPU-minutes."]}}